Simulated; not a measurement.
{"formula": "Ca2Pt4AuGe3", "space_group": "P-4m2", "property": "optical response and colour of a metal", "method": {"name": "r²SCAN", "program": "dft", "known_error": "In our tests on 21 metals, its reflectance near 633 nm missed the measured one by 4 percentage points in the median, but by 19 to 28 in copper, TiN and AuAl₂, and in an earlier test by 38 in VN."}, "notes": ["The spectrum is that of independent particles, without local fields or spin–orbit coupling. The free electrons' damping isn't calculated, but taken as 0.1 eV. The transitions between bands are smeared by 0.1 eV, and their lifetimes, which would smooth peaks and dips, are left out.", "A reflectance is a flat surface's at normal incidence, and the colour is that of its mirror reflection in daylight. They and ε are means over polarisations. The film is free-standing and has that mean ε, and the sunlight is AM1.5G. The sphere is far smaller than the wavelength, and a value for a range is a mean over photon energy.", "The lowest plasmon is taken as the first energy at which ε₁ rises through zero with an ε₂ under 2, or under 5 if that zero is sharp. The strongest peak of energy loss can lie far higher. Over 8 eV ε₁ often grazes zero, so the plasmon can be many eV wide, and another zero could have counted. Its energy hasn't been tested against measurement."], "structure": {"cell": {"a": 4.181, "c": 10.899}, "sites": [["Ca", "2g", 0, 0.5, 0.2548], ["Pt", "1a", 0, 0, 0], ["Pt", "1b", 0.5, 0.5, 0], ["Pt", "2g", 0, 0.5, 0.6535], ["Au", "1c", 0.5, 0.5, 0.5], ["Ge", "1d", 0, 0, 0.5], ["Ge", "2g", 0, 0.5, 0.8715]], "relaxed_in": "r²SCAN", "starting_structure": "a calculated one from the Alexandria database"}, "values": {"unscreened_plasma_energy_of_free_electrons_eV": 4.5, "least_unscreened_plasma_energy_over_polarisations_eV": 3.56, "polarisation_of_plasmon_and_onset": "across c", "lowest_plasmon_eV": 14.19, "interband_onset_eV": null, "reflectance_percent": {"450 nm": 44, "550 nm": 55, "633 nm": 62, "650 nm": 61}, "permittivity_at_633_nm": {"ε1": -7.9, "ε2": 15}, "interband_ε2": {"0.5 eV": 74, "0.75 eV": 44, "1 eV": 23, "1.25 eV": 22, "1.5 eV": 21, "2 eV": 14, "3 eV": 8.6, "5 eV": 6.0}, "plasmonic_quality_−ε1/ε2_at_633_nm": 0.53, "colour_CIELAB": {"L*": 79, "a*": 4, "b*": 11, "C*": 12}, "sunlight_absorbed_by_an_opaque_piece_percent": 38, "daylight_through_a_10_nm_film_percent": 37, "width_of_hyperbolic_range_eV": 0.0, "absorption_of_a_small_sphere_in_water_um2_per_um3": {"400 to 700 nm": 24, "700 to 1350 nm": 6.1}, "mean_interband_ε2_from_800_to_2500_nm": 33}, "ground_state": {"method": "r²SCAN", "program": "dft", "energy_above_hull_meV_per_atom": 56, "magnetic_order": "none"}, "notes_on_the_results": {"notes": ["The free electrons' plasma energy is 4.50 eV (4.9 across c and 3.6 along c). The plasmon is given for light polarised across c, where the crystal conducts best. That polarisation's ε₁ first rises through zero at 2.86 eV, but with an ε₂ of 9.1 that is too damped to count as a plasmon. The lowest zero that is sharp, or has little loss, is the plasmon at 14.19 eV.", "For light polarised across c, the ε₂ of the transitions between bands is already over 1 at 0.3 eV, the lowest energy that is looked at, so no onset is given. A clear window, in which it stays under 1 just above the plasmon, is looked for only where the plasmon lies under 5 eV.", "At 633 nm, depending on the polarisation, it reflects 60% across c and 66% along c, a contrast of 6 points.", "The absorption of a small sphere of it in water has no strong, clear peak between 0.5 and 5 eV, but rises to 61 μm² per μm³ by 5 eV. The sphere's plasmon needs ε₁ near −3.5 and a small ε₂.", "From 6.06 eV to 7.09 eV, ε₁ is negative for one polarisation and positive for another, and that is the widest of several such stretches. But to count as hyperbolic it has to be larger in size than ε₂ in both, and no such range is 0.05 eV wide. Within that stretch it comes nearest at 6.36 eV, where ε is 0.68 + 5.1i across c and −1.1 + 4.9i along c."]}, "run_times": {"this_property": ["r²SCAN single point with independent-particle optics (10 atoms, 324 k-points, 162-point k-mesh for the optics, 167 bands, k·p interpolation between the k-points): 3.1 min on 4 vCPUs (Intel Xeon)."]}}